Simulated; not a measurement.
{"formula": "NaZn2GaCl6", "space_group": "C2/c", "property": "spin–orbit splittings at the band edges", "method": {"name": "r²SCAN with spin–orbit coupling", "program": "dft", "known_error": "In our tests on 11 semiconductors with no atom heavier than tellurium, r²SCAN's split-off energies were typically 5% under the measured ones (in Carrier and Wei, arXiv:cond-mat/0403409), while its gaps are usually too narrow, and its spin splittings have had only one test against measurement (Sakano et al., arXiv:1205.3005)."}, "notes": ["The bands, and so the gap, were made self-consistent with spin–orbit coupling, with no atom moved.", "The crystal has an inversion, which with time reversal keeps every level twofold, so no band's spins are split.", "Coordinates of k are in the reciprocal axes of the conventional cell.", "The remaining notes are on the crystal's structure and ground state.", "The gap of a halide in r²SCAN+rVV10 is typically 25 to 35% too narrow, by our tests."], "structure": {"cell": {"a": 12.845, "b": 12.348, "c": 6.537, "beta": 98.25}, "sites": [["Na", "4e", 0, 0.2183, 0.25], ["Zn", "8f", 0.1973, 0.089, 0.7916], ["Ga", "4e", 0, 0.5968, 0.25], ["Cl", "8f", 0.1219, 0.2318, 0.6246], ["Cl", "8f", 0.1278, 0.3951, 0.1622], ["Cl", "8f", 0.1407, 0.0674, 0.1111]], "relaxed_in": "r²SCAN+rVV10", "starting_structure": "a calculated one from the Alexandria database"}, "values": {"r²SCAN_gap_without_the_coupling_eV": 3.69, "r²SCAN_gap_with_the_coupling_eV": 3.69, "valence_top_at": "near k = (0.92, 0, 0.13)", "conduction_bottom_at": "near k = (0.67, 0, 0.42)", "valence_spin_splitting_meV": 0, "valence_spin_splitting_coefficient_α_eV_Å": 0, "conduction_spin_splitting_meV": 0, "conduction_spin_splitting_coefficient_α_eV_Å": 0}, "ground_state": {"method": "r²SCAN+rVV10", "program": "dft", "energy_above_hull_meV_per_atom": 74, "magnetic_order": "none"}, "notes_on_the_results": {"notes": ["Without the coupling, neither edge is a threefold level that lies clear of the other bands, so no split-off energy is given."]}, "run_times": {"this_property": ["r²SCAN single point (20 atoms, 24 k-points): 6 s on 4 vCPUs (AMD EPYC).", "r²SCAN single point (20 atoms, 75 k-points): 7 s on 16 vCPUs (AMD EPYC).", "r²SCAN single point with band energies, 3 runs (20 atoms, 24 k-points): from 9 s (bands at 20 k-points) to 15 s (bands at 69 k-points) on 16 vCPUs (Intel Xeon), summing to 36 s.", "r²SCAN+SOC single point with band energies (20 atoms, 24 k-points, with a search for the band edges over many further k-points): 28 s on 16 vCPUs (Intel Xeon).", "Together these used 19 vCPU-minutes."]}}